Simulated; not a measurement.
{"formula": "BaMg5Bi4", "space_group": "P-3m1", "property": "self-trapping of a carrier as a small polaron", "of": {"carrier": "electron"}, "method": {"name": "r²SCAN+rVV10 supercell at one k-point, searched from several distortions in PBEsol, with the carrier's self-interaction avoided by taking its energy from an orbital of the distorted, neutral cell and its forces from a run with a twentieth of it", "program": "VASP 6.6.1, with our DFT code for the permittivities", "known_error": "In 34 cases in oxides and halides, of which only three were free holes, it agreed with measurement on whether a carrier traps itself."}, "notes": ["A starting distortion around a single atom was calculated for Mg and Ba, and for no other element.", "Only a few of the crystal's bonds and sites were distorted, so a trap elsewhere isn't ruled out.", "The values leave out spin–orbit coupling.", "The remaining notes are on the crystal's structure and ground state.", "Without spin–orbit coupling, the gap in r²SCAN+rVV10 of a compound of Pb, Bi or Po can be far wider than the real one, as it is in PbTe and Bi₂Te₃.", "With spin–orbit coupling a gap in r²SCAN+rVV10 is usually too narrow, so it needn't be nearer the real one than the gap without."], "structure": {"cell": {"a": 4.756, "c": 15.643}, "sites": [["Ba", "1a", 0, 0, 0], ["Mg", "1b", 0, 0, 0.5], ["Mg", "2d", "1/3", "2/3", 0.2048], ["Mg", "2d", "1/3", "2/3", 0.67], ["Bi", "2d", "1/3", "2/3", 0.3962], ["Bi", "2d", "1/3", "2/3", 0.8581]], "relaxed_in": "r²SCAN+rVV10", "starting_structure": "a calculated one, made by putting other elements into a structure from the Materials Project or the Crystallography Open Database and relaxing it with the learned potential PET-OMat"}, "values": {"trapping_energy_eV": 0.0}, "ground_state": {"method": "r²SCAN+rVV10", "program": "our DFT code", "energy_above_hull_meV_per_atom": 7, "magnetic_order": "none"}, "notes_on_the_results": {"notes": ["The supercell has 60 atoms, and its images lie 9.5 Å apart. In that cell, at one mean-value k-point, away from Γ, VASP relaxed five starting distortions with PBEsol, in which none bound the electron, and then the likeliest of them with r²SCAN+rVV10. In r²SCAN+rVV10, at that k-point, the undistorted cell's lowest empty orbital is 40% on Bi, 37% on Mg and 23% on Ba, counting only what lies within spheres about the atoms, which would miss much of it if it is s-like.", "No self-trapped electron was found. From the likeliest starting structure it spread too far to count as localised in both functionals, even when the forces that it exerts on the atoms were artificially increased. So the trapping energy is given as 0. A large polaron, wider than the cell, isn't ruled out."]}, "run_times": {"this_property": ["Our DFT code, r²SCAN single point, 2 runs (10 atoms): 6 s (36 k-points) and 8 s (144 k-points) on 4 vCPUs (AMD EPYC).", "Our DFT code, r²SCAN single point with band energies (10 atoms, 98 k-points, bands at 76 k-points): 11 s on 16 vCPUs (AMD EPYC).", "Our DFT code, r²SCAN single point with band energies, 3 runs (10 atoms, 98 k-points): from 8 s (bands at 5 k-points) to 12 s (bands at 26 k-points) on 4 vCPUs (AMD EPYC), summing to 31 s.", "Our DFT code, r²SCAN DFPT Γ-point phonons, permittivity and Born charges with their ground state (10 atoms, 144 k-points, 1,125-point k-mesh for the density and further k-points of its own for the field's response): 2.6 min on 16 vCPUs (AMD EPYC)."]}}